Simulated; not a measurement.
{"formula": "CsInIBr", "space_group": "Pm", "property": "relaxed structure and formation energy", "method": {"name": "r²SCAN+rVV10", "program": "dft"}, "notes": ["A learned potential took the relaxation's first steps, and DFT finished it. No distortion of lower symmetry was looked for, except any that an order of spins or orbitals brings, so the crystal may be unstable against one.", "The values with spin–orbit coupling rest on a further run, with no atom moved. All the others leave it out.", "The hull is built from a list of measured and predicted phases of these elements, in the same method. Most of those were relaxed by a learned potential and then loosely by DFT, which in a few left the potential's cell as it was.", "The formation energy is relative to bcc Cs, fcc In, solid I₂ and solid Br₂.", "Our list of phases has no other structure of this formula, so none was compared.", "The gap of a halide in r²SCAN+rVV10 is typically 25 to 35% too narrow, by our tests."], "caution": "Some of these results are doubtful; see the notes after them.", "values": {"formation_energy_eV_per_atom": -1.208, "energy_above_hull_meV_per_atom": 83, "cohesive_energy_eV_per_atom": 2.8, "band_gap_eV": 1.91, "gap_is_direct": false, "least_direct_gap_eV": 2.24, "density_g_per_cm3": 4.39, "volume_Å3_per_atom": 43.02, "magnetic_order": "none", "formation_energy_with_spin_orbit_eV_per_atom": -1.199, "band_gap_with_spin_orbit_eV": 1.82, "least_direct_gap_with_spin_orbit_eV": 2.18, "dimensions_of_bonding": 3, "is_polar": true, "nearest_neighbours_Å": {"In–I": 3.04, "In–Br": 3.15, "Cs–I": 3.7}, "neighbours": {"Cs": "4 I (2 at 3.70 and 2 at 3.73 Å) and 3 Br (2 at 3.71 and 1 at 3.82 Å)", "In": "1 I at 3.04 Å and 2 Br at 3.15 Å [InIBr₂, with angles of 90 and 118°]", "I": "1 In at 3.04 Å and 4 Cs (2 at 3.70 and 2 at 3.73 Å)", "Br": "2 In at 3.15 Å (118° apart) and 3 Cs (2 at 3.71 and 1 at 3.82 Å)"}, "shortest_distances_of_other_pairs_Å": {"Cs–In": 3.96}, "lowest_mixture_of_other_formulas": [{"formula": "CsBr", "space_group": "Pm-3m", "share_of_atoms": 0.5, "formation_energy_eV_per_atom": -2.06, "structure_is_from": "the Materials Project"}, {"formula": "InI", "space_group": "Cmcm", "share_of_atoms": 0.5, "formation_energy_eV_per_atom": -0.522, "structure_is_from": "the Materials Project"}], "energy_above_that_mixture_meV_per_atom": 83}, "structure": {"cell": {"a": 4.851, "b": 5.411, "c": 6.806, "beta": 105.59}, "sites": [["Cs", "1a", 0, 0, 0], ["In", "1b", 0.6565, 0.5, 0.5796], ["I", "1b", 0.5382, 0.5, 0.1176], ["Br", "1a", 0.3178, 0, 0.5607]], "relaxed_in": "r²SCAN+rVV10", "before_relaxation": {"source": "a calculated one from the Alexandria database", "space_group": "Pm", "cell": {"a": 5.708, "b": 5.141, "c": 7.031, "beta": 90.27}, "sites": [["Cs", "1a", 0, 0, 0], ["In", "1b", 0.4755, 0.5, 0.5008], ["I", "1b", 0.498, 0.5, 0.0073], ["Br", "1a", 0.1613, 0, 0.5006]]}}, "notes_on_the_results": {"notes": ["The crystal's relaxation moved far from the starting structure.", "Through its 1 I and 2 Br, In shares corners with 2 In (In–Br–In 118°). That count leaves out Cs.", "No moments survive from a start with parallel spins.", "The band gap is indirect, from the zone-boundary point k = (0, 0.5, 0.5) to a point near k = (0.5, 0, −0.37). The least direct gap lies at the zone-boundary point k = (0.5, 0, −0.5). Here k is in the reciprocal axes of the conventional cell."], "on_the_method": {"known_error": "On compounds with a large volume per atom in our tests, it missed measured formation enthalpies by 0.06 eV per atom and volumes by 1.7% on average. Its competing phases and elements may have used any of our builds. Put on one zero, their energies agreed within 0.13 meV per atom in nine of ten, but about one magnetic run in fifty ended in another state."}}, "run_times": {"relaxation_and_ground_state": ["The learned potential PET-MAD, first guess at the structure, which DFT may not use (4 atoms): 10 s on 4 vCPUs (AMD EPYC).", "r²SCAN+rVV10 single point, 2 runs (4 atoms): 8 s (36 k-points) and 21 s (48 k-points, spin-polarised) on 4 vCPUs (Intel Xeon).", "r²SCAN+rVV10 relaxation, 2 runs (4 atoms): 13 s (60 k-points, 6 steps) and 52 s (48 k-points, 13 steps) on 4 vCPUs.", "r²SCAN+rVV10 relaxation (4 atoms, 224 k-points, 6 steps): 20 s on 16 vCPUs (Intel Xeon).", "r²SCAN+rVV10 single point with band energies, 3 runs (4 atoms, 60 k-points): from 6 s (bands at 11 k-points) to 16 s (bands at 128 k-points) on 4 vCPUs, summing to 30 s.", "r²SCAN+rVV10+SOC single point with band energies (4 atoms, 36 k-points, bands at 14 k-points): 20 s on 4 vCPUs (Intel Xeon).", "Together these used 16 vCPU-minutes."]}}